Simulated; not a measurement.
{"formula": "Sc11Sb3O24", "space_group": "P1", "property": "electric field gradients and quadrupole couplings", "method": {"name": "r²SCAN", "program": "dft", "known_error": "In our tests on 74 crystals, 83 quadrupole couplings of various elements lay typically 10% from the measured ones, and within 25% four times in five, though small ones can be far off."}, "notes": ["The gradients are for atoms at rest. Vzz is the tensor's principal value of largest size. A coupling is the size of eQVzz/h, for the isotope's tabulated quadrupole moment Q (Stone, IAEA, INDC(NDS)-0833, 2021). A site's number counts its element's sites in the structure's order.", "Spin–orbit coupling is left out, which can move the gradients at and beside Sb. In our tests it moved some heavy elements' by next to nothing, and Bi's in Bi₂Se₃ by over half.", "The remaining notes are on the crystal's structure and ground state.", "The gap in r²SCAN is typically 20 to 30% too narrow, by our tests."], "caution": "Some of these results are doubtful; see the notes after them.", "values": {"sites": {"Sc1": {"Vzz_1e21_V_per_m2": 3.12, "asymmetry": 0.94, "isotope": "45Sc", "quadrupole_coupling_size_MHz": 16.6, "highest_NQR_line_MHz": 3.22}, "Sc2": {"Vzz_1e21_V_per_m2": 5.15, "asymmetry": 0.95, "isotope": "45Sc", "quadrupole_coupling_size_MHz": 27.4, "highest_NQR_line_MHz": 5.31}, "Sc3": {"Vzz_1e21_V_per_m2": -4.76, "asymmetry": 0.58, "isotope": "45Sc", "quadrupole_coupling_size_MHz": 25.3, "highest_NQR_line_MHz": 5.24}, "Sc4": {"Vzz_1e21_V_per_m2": 5.96, "asymmetry": 0.47, "isotope": "45Sc", "quadrupole_coupling_size_MHz": 31.7, "highest_NQR_line_MHz": 6.64}, "Sc5": {"Vzz_1e21_V_per_m2": -4.37, "asymmetry": 0.94, "isotope": "45Sc", "quadrupole_coupling_size_MHz": 23.3, "highest_NQR_line_MHz": 4.5}, "Sc6": {"Vzz_1e21_V_per_m2": -3.91, "asymmetry": 0.78, "isotope": "45Sc", "quadrupole_coupling_size_MHz": 20.8, "highest_NQR_line_MHz": 4.17}, "Sc7": {"Vzz_1e21_V_per_m2": -4.31, "asymmetry": 0.62, "isotope": "45Sc", "quadrupole_coupling_size_MHz": 22.9, "highest_NQR_line_MHz": 4.71}, "Sc8": {"Vzz_1e21_V_per_m2": -4.04, "asymmetry": 0.91, "isotope": "45Sc", "quadrupole_coupling_size_MHz": 21.5, "highest_NQR_line_MHz": 4.19}, "Sc9": {"Vzz_1e21_V_per_m2": -4.24, "asymmetry": 0.57, "isotope": "45Sc", "quadrupole_coupling_size_MHz": 22.6, "highest_NQR_line_MHz": 4.67}, "Sc10": {"Vzz_1e21_V_per_m2": 4.36, "asymmetry": 0.32, "isotope": "45Sc", "quadrupole_coupling_size_MHz": 23.2, "highest_NQR_line_MHz": 4.93}, "Sc11": {"Vzz_1e21_V_per_m2": -3.81, "asymmetry": 0.85, "isotope": "45Sc", "quadrupole_coupling_size_MHz": 20.3, "highest_NQR_line_MHz": 4.01}, "Sb1": {"Vzz_1e21_V_per_m2": 8.95, "asymmetry": 0.56, "Vzz_axis": "at 77° to its shortest bond (to O)", "isotope": "121Sb", "quadrupole_coupling_size_MHz": 118, "highest_NQR_line_MHz": 33.4}, "Sb2": {"Vzz_1e21_V_per_m2": -12.1, "asymmetry": 0.36, "Vzz_axis": "at 19° to its shortest bond (to O)", "isotope": "121Sb", "quadrupole_coupling_size_MHz": 158, "highest_NQR_line_MHz": 46.4}, "Sb3": {"Vzz_1e21_V_per_m2": 8.76, "asymmetry": 0.63, "Vzz_axis": "at 80° to its shortest bond (to O)", "isotope": "121Sb", "quadrupole_coupling_size_MHz": 115, "highest_NQR_line_MHz": 32.4}, "O1": {"Vzz_1e21_V_per_m2": 7.2, "asymmetry": 0.2, "isotope": "17O", "quadrupole_coupling_size_MHz": 4.45, "highest_NQR_line_MHz": 1.33}, "O2": {"Vzz_1e21_V_per_m2": 2.02, "asymmetry": 0.29, "isotope": "17O", "quadrupole_coupling_size_MHz": 1.25, "highest_NQR_line_MHz": 0.369}, "O3": {"Vzz_1e21_V_per_m2": 1.88, "asymmetry": 0.57, "isotope": "17O", "quadrupole_coupling_size_MHz": 1.17, "highest_NQR_line_MHz": 0.331}, "O4": {"Vzz_1e21_V_per_m2": 1.82, "asymmetry": 0.32, "isotope": "17O", "quadrupole_coupling_size_MHz": 1.13, "highest_NQR_line_MHz": 0.332}, "O5": {"Vzz_1e21_V_per_m2": 7.45, "asymmetry": 0.29, "isotope": "17O", "quadrupole_coupling_size_MHz": 4.61, "highest_NQR_line_MHz": 1.36}, "O6": {"Vzz_1e21_V_per_m2": 9.24, "asymmetry": 0.39, "isotope": "17O", "quadrupole_coupling_size_MHz": 5.72, "highest_NQR_line_MHz": 1.67}, "O7": {"Vzz_1e21_V_per_m2": 8.85, "asymmetry": 0.86, "isotope": "17O", "quadrupole_coupling_size_MHz": 5.48, "highest_NQR_line_MHz": 1.48}, "O8": {"Vzz_1e21_V_per_m2": 6.53, "asymmetry": 0.32, "isotope": "17O", "quadrupole_coupling_size_MHz": 4.04, "highest_NQR_line_MHz": 1.19}, "O9": {"Vzz_1e21_V_per_m2": 6.88, "asymmetry": 0.26, "isotope": "17O", "quadrupole_coupling_size_MHz": 4.26, "highest_NQR_line_MHz": 1.26}, "O10": {"Vzz_1e21_V_per_m2": 7.58, "asymmetry": 0.19, "isotope": "17O", "quadrupole_coupling_size_MHz": 4.69, "highest_NQR_line_MHz": 1.4}, "O11": {"Vzz_1e21_V_per_m2": 2.03, "asymmetry": 0.31, "isotope": "17O", "quadrupole_coupling_size_MHz": 1.26, "highest_NQR_line_MHz": 0.37}, "O12": {"Vzz_1e21_V_per_m2": 7.77, "asymmetry": 0.15, "isotope": "17O", "quadrupole_coupling_size_MHz": 4.81, "highest_NQR_line_MHz": 1.44}, "O13": {"Vzz_1e21_V_per_m2": 9.98, "asymmetry": 0.7, "isotope": "17O", "quadrupole_coupling_size_MHz": 6.18, "highest_NQR_line_MHz": 1.72}, "O14": {"Vzz_1e21_V_per_m2": 1.83, "asymmetry": 0.47, "isotope": "17O", "quadrupole_coupling_size_MHz": 1.13, "highest_NQR_line_MHz": 0.326}, "O15": {"Vzz_1e21_V_per_m2": 7.92, "asymmetry": 0.18, "isotope": "17O", "quadrupole_coupling_size_MHz": 4.9, "highest_NQR_line_MHz": 1.46}, "O16": {"Vzz_1e21_V_per_m2": 7.71, "asymmetry": 0.29, "isotope": "17O", "quadrupole_coupling_size_MHz": 4.77, "highest_NQR_line_MHz": 1.41}, "O17": {"Vzz_1e21_V_per_m2": 7.11, "asymmetry": 0.26, "isotope": "17O", "quadrupole_coupling_size_MHz": 4.4, "highest_NQR_line_MHz": 1.3}, "O18": {"Vzz_1e21_V_per_m2": 1.95, "asymmetry": 0.61, "isotope": "17O", "quadrupole_coupling_size_MHz": 1.21, "highest_NQR_line_MHz": 0.341}, "O19": {"Vzz_1e21_V_per_m2": 7.16, "asymmetry": 0.15, "isotope": "17O", "quadrupole_coupling_size_MHz": 4.43, "highest_NQR_line_MHz": 1.32}, "O20": {"Vzz_1e21_V_per_m2": 1.88, "asymmetry": 0.62, "isotope": "17O", "quadrupole_coupling_size_MHz": 1.16, "highest_NQR_line_MHz": 0.328}, "O21": {"Vzz_1e21_V_per_m2": 7.14, "asymmetry": 0.19, "isotope": "17O", "quadrupole_coupling_size_MHz": 4.42, "highest_NQR_line_MHz": 1.32}, "O22": {"Vzz_1e21_V_per_m2": 6.83, "asymmetry": 0.22, "isotope": "17O", "quadrupole_coupling_size_MHz": 4.23, "highest_NQR_line_MHz": 1.26}, "O23": {"Vzz_1e21_V_per_m2": 1.64, "asymmetry": 0.64, "isotope": "17O", "quadrupole_coupling_size_MHz": 1.02, "highest_NQR_line_MHz": 0.285}, "O24": {"Vzz_1e21_V_per_m2": 6.2, "asymmetry": 0.25, "isotope": "17O", "quadrupole_coupling_size_MHz": 3.84, "highest_NQR_line_MHz": 1.14}}}, "structure": {"cell": {"a": 7.86, "b": 7.888, "c": 7.935, "alpha": 71.56, "beta": 72.62, "gamma": 72.35}, "sites": [["Sc", "1a", 0, 0, 0], ["Sc", "1a", 0.0212, 0.7953, 0.6691], ["Sc", "1a", 0.1818, 0.3536, 0.8816], ["Sc", "1a", 0.218, 0.1567, 0.5544], ["Sc", "1a", 0.3196, 0.9736, 0.214], ["Sc", "1a", 0.5068, 0.5031, 0.4774], ["Sc", "1a", 0.5388, 0.287, 0.1694], ["Sc", "1a", 0.6856, 0.8661, 0.377], ["Sc", "1a", 0.7216, 0.6536, 0.0587], ["Sc", "1a", 0.8344, 0.4632, 0.6965], ["Sc", "1a", 0.895, 0.1862, 0.3487], ["Sb", "1a", 0.1105, 0.583, 0.2764], ["Sb", "1a", 0.4028, 0.6781, 0.8335], ["Sb", "1a", 0.6076, 0.0784, 0.7726], ["O", "1a", 0.0234, 0.3567, 0.4059], ["O", "1a", 0.0244, 0.2385, 0.7824], ["O", "1a", 0.1006, 0.1696, 0.1088], ["O", "1a", 0.1154, 0.9936, 0.4566], ["O", "1a", 0.1883, 0.8123, 0.1583], ["O", "1a", 0.2029, 0.8896, 0.781], ["O", "1a", 0.2497, 0.5113, 0.0394], ["O", "1a", 0.2905, 0.581, 0.6917], ["O", "1a", 0.3346, 0.4387, 0.3627], ["O", "1a", 0.3819, 0.2088, 0.6888], ["O", "1a", 0.4405, 0.0706, 0.364], ["O", "1a", 0.4739, 0.1585, 0.9992], ["O", "1a", 0.5187, 0.8399, 0.9004], ["O", "1a", 0.5278, 0.7498, 0.2784], ["O", "1a", 0.5973, 0.6721, 0.6063], ["O", "1a", 0.6058, 0.4923, 0.9364], ["O", "1a", 0.6953, 0.3051, 0.6351], ["O", "1a", 0.6965, 0.4086, 0.2594], ["O", "1a", 0.7481, 0.9874, 0.5529], ["O", "1a", 0.7803, 0.0863, 0.1882], ["O", "1a", 0.8282, 0.9356, 0.8676], ["O", "1a", 0.8881, 0.7168, 0.1847], ["O", "1a", 0.9379, 0.5627, 0.8614], ["O", "1a", 0.9737, 0.6612, 0.503]], "relaxed_in": "r²SCAN", "starting_structure": "a guess, made by putting other elements into another crystal's structure, and relaxing or resizing it with learned potentials"}, "ground_state": {"method": "r²SCAN", "program": "dft", "energy_above_hull_meV_per_atom": 0, "magnetic_order": "none"}, "notes_on_the_results": {"notes": ["By Löwdin's projections, Sb1's p orbital along the axis of Vzz holds 0.59 electrons, and the two across it 0.60 each on average; Sb2's p orbital along the axis of Vzz holds 0.59 electrons, and the two across it 0.58 each on average; Sb3's p orbital along the axis of Vzz holds 0.59 electrons, and the two across it 0.60 each on average. These counts move charge from anions to cations, so they compare only between sites with like neighbours, and to about 0.03 electron. In our tests an imbalance of under 0.2 electron followed the gradient poorly.", "Where the asymmetry is near 1, Vzz's sign and axis say little."]}, "run_times": {"this_property": ["r²SCAN single point with electric field gradients (38 atoms, 96 k-points): 47 s on 16 vCPUs (AMD EPYC).", "r²SCAN single point (38 atoms, 96 k-points): 64 s on 16 vCPUs (AMD EPYC).", "Together these used 30 vCPU-minutes."]}}